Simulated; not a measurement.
{"formula": "KAlF4", "space_group": "P2_1/m", "property": "lattice thermal conductivity", "of": {"temperature_K": 600}, "method": {"name": "the phonons' Boltzmann equation with three-phonon, four-phonon and isotope scattering, and wave-like tunnelling between branches, on forces from r²SCAN", "program": "The DFT code, phono3py 4.13 and FourPhonon 1.3, with our own scripts for the force constants", "known_error": "In our tests near 300 K, some in PBEsol, crystals that were too anharmonic for this method or had imaginary modes came out at 0.3 to 4 times the measured value."}, "notes": ["An element's sites are numbered in the order in which the structure lists them.", "Wavevectors q are in the reciprocal axes of the conventional cell.", "The remaining notes are on the crystal's structure and ground state.", "The gap of a halide in r²SCAN is typically 25 to 35% too narrow, by our tests."], "caution": "Some of these results are doubtful; see the notes after them.", "values": {"conductivity_W_per_m_K": null}, "structure": {"cell": {"a": 6.411, "b": 7.239, "c": 7.344, "beta": 106.63}, "sites": [["K", "2e", 0.4458, 0.25, 0.3619], ["K", "2e", 0.4629, 0.25, 0.8643], ["Al", "2a", 0, 0, 0], ["Al", "2c", 0, 0, 0.5], ["F", "2e", 0.9471, 0.25, 0.9624], ["F", "2e", 0.9549, 0.25, 0.5138], ["F", "4f", 0.0052, 0.0266, 0.2513], ["F", "4f", 0.2841, 0.0333, 0.5768], ["F", "4f", 0.2822, 0.039, 0.064]], "relaxed_in": "r²SCAN", "starting_structure": "a measured one from the Crystallography Open Database"}, "ground_state": {"method": "r²SCAN", "program": "dft", "energy_above_hull_meV_per_atom": 0, "magnetic_order": "none"}, "notes_on_the_results": {"notes": ["The conductivity isn't settled, since at 600 K the calculated widths of its phonons are on average 8.8% of their frequencies, and we trust this perturbation theory only up to 8%. The fitted force constants give no imaginary phonon.", "The solution itself came to 2.16 W/(m K), as a mean over directions. That and the figures below may be far off, and count as no values. In our tests, crystals that were too anharmonic mostly came out at 0.4 to 0.9 times their measured conductivities, but CuI at 4 times. The force constants were fitted to the forces in 70 randomly displaced supercells, with Born charges found by perturbation theory with r²SCAN.", "By direction, the solution came to 1.13 W/(m K) along a, 2.95 along b and 2.53 along c, and its principal values are 1.00, 2.53 and 2.95. The lowest lies along the normal to b and c.", "The heat capacity is 2.86 MJ/(m³ K). In displacements as large as classical thermal motion's, the cubic forces are 23% of the harmonic ones. The strongest bonds set that figure, which says little of a loosely held atom. Over all the modes, most of which carry little heat, the phonons' widths are on average 8.8% of their frequencies. Four-phonon collisions make 24% of the scattering of those that carry the heat.", "Half of the heat is carried by phonons below 158 cm⁻¹, and nine tenths below 513, in a spectrum that reaches 787. Half is carried by free paths of over 1.3 nm, in modes that hold 6.3% of the heat capacity. Half is carried by phonons that are faster than 3.0 km/s, and half by those that live longer than 0.41 ps. These medians follow whichever modes still carry the heat, so more scattering can raise them. Those figures are of the mean over directions. In the worst one, half of the heat is carried by modes that hold 0.32% of the heat capacity, and the carriers' velocities have a median component that way of 2.2 km/s, and their lifetimes a median of 1.4 ps. In the best, those are 3.5%, 2.8 km/s and 0.41 ps.", "By frequency, in steps of 100 cm⁻¹ from zero, the shares of the heat are 41, 14, 8, 16, 9, 7 and 2%, with 3% above 700. By branch, counted from the lowest at each wavevector, the first 6 carry 16, 8, 6, 5, 2 and 3%, and the other 66 together 60%.", "These are the 8 modes with the largest shares of the heat on this mesh of 245 wavevectors, each with its number of equivalent wavevectors, its frequency, speed and lifetime, and their joint share: branch 1 at q = (1/7, 1/7, 0), ×4, 26 cm⁻¹, 3.4 km/s, 9.4 ps, 2.5%; branch 1 at q = (0, 1/7, 0), ×2, 24 cm⁻¹, 3.6 km/s, 14 ps, 2.1%; branch 2 at q = (0, 0, 1/5), ×2, 35 cm⁻¹, 3.5 km/s, 7.2 ps, 1.5%; branch 3 at q = (1/7, 0, 0), ×2, 37 cm⁻¹, 4.7 km/s, 4.4 ps, 1.3%; branch 1 at q = (0, 0, 1/5), ×2, 17 cm⁻¹, 2.8 km/s, 9.5 ps, 1.3%; branch 1 at q = (1/7, 0, −1/5), ×2, 26 cm⁻¹, 3.3 km/s, 6.7 ps, 1.2%; branch 1 at q = (0, 1/7, 1/5), ×4, 29 cm⁻¹, 3.2 km/s, 3.9 ps, 1.1%; branch 1 at q = (1/7, 1/7, −1/5), ×4, 33 cm⁻¹, 2.8 km/s, 4.9 ps, 1.0%. The modes nearest Γ also stand for the longer waves that the mesh misses, so their shares, and those of the lowest frequencies, depend on the mesh. The four-phonon rates are sampled at random, so the lifetime and share of a mode that is scattered mostly that way can be far off.", "It would be 26% higher without four-phonon scattering, the same with one isotope of each element, and 1% lower by relaxation times, which treat every collision as resisting the flow. Tunnelling between modes gives 38% of it, or 0.83 W/(m K), which is left out of the shares of the heat above. Our own correction for the longest sound waves, which phono3py's mesh samples poorly, gives 4% of the conductivity. In grains of 100 nm, whose walls scatter every phonon, it is 2.09 W/(m K), or 97% as much. That includes 0.83 W/(m K) of tunnelling, which was calculated again with the walls' scattering added to the modes' widths. Of the heat in those grains, tunnelling aside, half is carried below 175 cm⁻¹ and nine tenths below 515, and the lowest three branches carry 27%. With tunnelling, the conductivity within such a grain is 1.08 W/(m K) along a, 2.84 along b and 2.47 along c. Tunnelling isn't calculated again for the mean values without four-phonon scattering and with one isotope of each element, but is held at 0.83 W/(m K).", "By the fitted force constants, the lowest optical mode at Γ is 44 cm⁻¹, with 59% of its kinetic energy on F (19% on F3 and 18% on F4) and 41% on K (35% on K1); and the lowest mode of the waves that double the cell, at q = (1/2, 0, 0), is 26 cm⁻¹, moving the atoms mostly along c, with 54% of its kinetic energy on F (14% on F3 and 13% on F5), 26% on K (14% on K2 and 13% on K1) and 20% on Al (10% on Al1). Under 40 cm⁻¹ the fit can be off by tens of cm⁻¹, and can hide a weak instability. A mode can be low because its atoms are heavy, so these shares needn't show which atom is held most loosely.", "At 600 K its phonons are strongly damped. Heat then also shifts their frequencies, which is left out, and can change the value by a third or more.", "A separate calculation of its harmonic spectrum, by frozen waves, found no imaginary mode at its own wavevectors."]}, "run_times": {"this_property": ["Drawing of randomly displaced supercells: 2 s on 4 vCPUs (AMD EPYC).", "r²SCAN single point, 74 runs: from 7 s (72 atoms, 4 k-points) to 28 s (120 atoms, 2×2×2 k-mesh) on 16 vCPUs (AMD EPYC), summing to 16 min.", "r²SCAN DFPT permittivity and Born charges with their ground state (24 atoms, 30 k-points, further k-points of its own for the field's response): 15 s on 16 vCPUs (AMD EPYC).", "phono3py and FourPhonon, phonon Boltzmann transport with three-phonon scattering and randomly sampled four-phonon processes, after a fit of force constants to given forces (24 atoms, 245 three-phonon q-points): 11 min on 16 vCPUs (AMD EPYC).", "Together these used 7.2 vCPU-hours."]}}